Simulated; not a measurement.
{"formula": "Ba5Se4S", "space_group": "Immm", "property": "point defect", "of": {"defect": "F on S's site"}, "method": {"name": "DD-RSH-CAM supercell at one k-point, with the atoms held where r²SCAN+rVV10 left them after a search in PBEsol, and corrected for its size", "program": "VASP 6.6.1, with our DFT code for the band gap and the permittivities, and pydefect 0.10.1 for the correction", "known_error": "Seventeen donors' levels were 0.19 eV from measured ones on average, but the six deeper than 0.1 eV were 0.4 off and the worst 1.7."}, "notes": ["Charges from +1 to −1 were calculated, in a supercell of 50 atoms whose images lie 11.4 Å apart. There, at one mean-value k-point, away from Γ, VASP relaxed eleven defect structures with PBEsol, and then, with r²SCAN+rVV10, the best at each charge that the defect held. A relaxation stops, often at its first step in the second functional, once it is predicted to gain under 4 meV more in the first or 8 meV in the second, and that gain is counted. One that runs out of steps may have up to 50 meV left. The size correction (after Kumagai and Oba) uses a static permittivity of 12.1 to 12.5 by axis.", "Only the nearest neighbours are listed, so longer bonds may be left out.", "A shallow level's depth isn't the hybrid's own, since the model takes its mass and permittivity from the study in r²SCAN.", "The remaining notes are on the crystal's structure and ground state.", "The gap in r²SCAN+rVV10 is typically 20 to 30% too narrow, by our tests."], "caution": "Some of these results are doubtful; see the notes after them.", "structure": {"cell": {"a": 4.64, "b": 6.57, "c": 23.216}, "sites": [["Ba", "2a", 0, 0, 0], ["Ba", "4i", 0, 0, 0.2007], ["Ba", "4i", 0, 0, 0.4036], ["Se", "4j", 0.5, 0, 0.0996], ["Se", "4j", 0.5, 0, 0.3016], ["S", "2d", 0.5, 0, 0.5]], "relaxed_in": "r²SCAN+rVV10", "starting_structure": "a calculated one from the Alexandria database"}, "values": {"host_band_gap_eV": 3.49, "stable_charges": [1, 0], "transition_levels": [{"charges": "+1/0", "above_valence_band_eV": 3.45, "below_conduction_band_eV": 0.04, "kind": "shallow donor"}]}, "ground_state": {"method": "r²SCAN+rVV10", "program": "our DFT code", "energy_above_hull_meV_per_atom": 4, "magnetic_order": "none"}, "notes_on_the_results": {"notes": ["VASP then ran DD-RSH-CAM on two of the defect's structures and on the perfect cell, with the atoms held. Those are the states that were stable in r²SCAN or might become so, and the hybrid hasn't tested any other charge. The valence-band top is the perfect cell's highest level, moved by r²SCAN's step from its k-point to the true top, and the gap of 3.5 eV is DD-RSH-CAM's by our DFT code. DD-RSH-CAM's share of exact exchange falls from 100% at short range to 21% at long range, which is the inverse of the crystal's electronic permittivity, and is half way between at 0.4 Å.", "As the Fermi level rises through the gap, the defect's charge goes from +1 to 0. (+1/0) is shallow: no deeper state of its electron was found, and a hydrogen-like model with a calculated band mass of 0.4 free-electron masses binds it by roughly 0.036 eV. No negative state was found to be stable in the gap.", "Counting from the valence-band top, the study from r²SCAN+rVV10's energies, in HSE06's gap of 2.8 eV, has (+1/0) shallow, about 0.036 eV from the conduction-band bottom by a hydrogen-like model.", "At a charge of +1, it has 3 Ba at 2.74 Å, where S had 6 Ba at 3.22 to 3.28 Å (of which 3 Ba are now 3.95 to 4.13 Å away), and lies 0.9 Å off the site.", "In DD-RSH-CAM some of the charge is in a band at a charge of 0, so that state is left out.", "At a charge of −1 the extra electrons spread widely from each of the search's usual starting structures that settled in PBEsol, whose conduction band lies too low. So four distorted starting structures were relaxed again at a k-point where that band lies 0.53 eV higher. None gave a settled structure with those electrons localised in the gap. A DX centre isn't ruled out.", "These further numbers aren't settled. A state at a charge of 0 isn't counted, since some of the charge is in a band. If it is counted, then by DD-RSH-CAM's own states, at +1 and 0, (+1/0) lies 0.13 eV below the conduction-band bottom. The energy of so spread an electron depends on the cell. At its one k-point, the perfect crystal's lowest empty level lies 0.32 eV above the conduction-band bottom, and the electron gains up to 0.31 eV by exchange with itself."]}, "run_times": {"this_property": ["Our DFT code, r²SCAN DFPT permittivity and Born charges with their ground state (10 atoms, 40 k-points, further k-points of its own for the field's response): 21 s on 16 vCPUs (AMD EPYC).", "Our DFT code, RPA@r²SCAN dielectric matrix at one q-point with its ground state (10 atoms, 4 k-points, 1,476 empty bands, 150 eV screening cutoff): 65 s on 16 vCPUs (Intel Xeon).", "Our DFT code, DD-RSH-CAM single point (10 atoms, 25 k-points): 52 s on 16 vCPUs (Intel Xeon).", "Our DFT code, DD-RSH-CAM's screened stand-in single point with band energies (10 atoms, 25 k-points, bands at 4 k-points): 2.1 min on 16 vCPUs (Intel Xeon).", "Our DFT code, r²SCAN single point, 2 runs (10 atoms): 9 s (25 k-points) and 16 s (120 k-points) on 4 vCPUs (AMD EPYC).", "Our DFT code, r²SCAN single point with band energies, 2 runs (10 atoms, 25 k-points): 10 s (bands at 13 k-points) and 20 s (bands at 59 k-points) on 4 vCPUs (AMD EPYC).", "Our DFT code, HSE06 single point with band energies (10 atoms, 25 k-points, bands at 4 k-points): 1.9 min on 16 vCPUs (Intel Xeon).", "Our DFT code, r²SCAN single point with band energies (10 atoms, 64 k-points, bands at 4 k-points): 31 s on 4 vCPUs (Intel Xeon).", "Our DFT code, r²SCAN DFPT Γ-point phonons, permittivity and Born charges with their ground state (10 atoms, 40 k-points, further k-points of its own for the field's response): 61 s on 16 vCPUs (Intel Xeon).", "pydefect, finite-size charge corrections, 10 runs: 2 to 3 s each on 4 vCPUs, summing to 28 s.", "Its runs, timed or not, include those on the perfect crystal, and the semilocal search for the defect's structures."]}}